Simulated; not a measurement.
{"formula": "Ni2TiAl", "space_group": "Fm-3m", "property": "relaxed structure and ground state", "method": {"name": "PBEsol", "program": "dft", "in_general": "The crystal is relaxed with density functional theory in a plane-wave PAW code, using PBEsol, a GGA functional, with spin. DFT starts from a learned potential's guess (PET-MAD or PET-OMat) where that lies near the starting structure, and from the starting structure too where the guess goes far. A few collinear magnetic orders are tried wherever a moment survives, and the relaxation keeps the starting symmetry unless such an order lowers it. All this is at 0 K, for perfectly ordered crystals, without zero-point energy, spin–orbit coupling, a Hubbard U or long-range dispersion forces."}, "values": {"volume_Å3_per_atom": 12.37, "density_g_per_cm3": 6.45, "formation_energy_eV_per_atom": -0.636, "band_gap_eV": 0.0, "magnetic_order": "none"}, "structure": {"cell": {"a": 5.828}, "sites": [["Ni", "8c", 0.25, 0.25, 0.25], ["Ti", "4a", 0, 0, 0], ["Al", "4b", 0.5, 0.5, 0.5]], "relaxed_in": "PBEsol", "starting_structure": "a calculated one from the Materials Project", "before_relaxation": {"space_group": "Fm-3m", "cell": {"a": 5.845}, "sites": [["Ni", "8c", 0.25, 0.25, 0.25], ["Ti", "4a", 0, 0, 0], ["Al", "4b", 0.5, 0.5, 0.5]]}}, "notes_on_the_results": {"notes": ["Relaxed Ni₂TiAl: space group Fm-3m, 4 atoms in the primitive cell, 12.37 Å³ per atom, 6.45 g/cm³", "Neighbours: Ni has 4 Ti at 2.52 Å, 4 Al at 2.52 Å and 6 Ni at 2.91 Å. Ti has 8 Ni at 2.52 Å and 6 Al at 2.91 Å. Al has 8 Ni at 2.52 Å and 6 Ti at 2.91 Å.", "Formation energy: −0.636 eV per atom, from ferromagnetic fcc Ni (space group Fm-3m), ω-Ti (space group P6/mmm; PBEsol puts this form 14 meV per atom lower than hcp Ti) and fcc Al (space group Fm-3m).", "Magnetism: no moments. No lower state came from starting with parallel or opposed spins.", "Band gap (PBEsol): none, so it is a metal. The density of states at the Fermi level, averaged over about 0.1 eV, is 0.88 per eV per atom."]}, "run_times": {"this_calculation": ["PBEsol single point, 16 runs: from 3 s (4 atoms, 9×9×9 k-mesh, spin-polarised, light settings) to 12 s (8 atoms, 432 k-points, spin-polarised, light settings) on 4 vCPUs, summing to 98 s.", "PBEsol relaxation, 2 runs (4 atoms): 7 s (16×16×16 k-mesh, 4 steps) and 8 s (9×9×9 k-mesh, 5 steps) on 4 vCPUs.", "PBEsol single point with band energies (4 atoms, 1,024 k-points, bands at 145 k-points): 7 s on 4 vCPUs (Intel Xeon).", "Together these used 8.0 vCPU-minutes."]}}